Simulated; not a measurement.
{"formula": "Hf0.35Zr0.65Se3", "space_group": "P2_1/m", "property": "random alloy", "of": {"alloy": "Hf1-xZrxSe3", "x": 0.65}, "method": {"name": "r²SCAN+rVV10 on a special quasirandom cell of 80 atoms, at 0 K and without the entropy of mixing; the gap is HSE06's without spin–orbit coupling, self-consistent on one k-point, plus what a dense mesh adds in the end members, and with degenerate band edges averaged", "program": "The DFT code, and icet 4.0 for the arrangement", "known_error": "In our tests on 150 semiconductors to which it gave 1 to 4 eV, HSE06 missed the measured gap by 0.3 eV on average, and was up to about 1 eV too narrow in ionic ones; in 15 alloys, mostly of tetrahedral semiconductors, its bowing was 0.2 eV off on average."}, "notes": ["The gap with spin–orbit coupling is HSE06's, less the 0.04 eV that the coupling takes from the end members' gaps in r²SCAN+rVV10, in proportion.", "The distances are means over each shared site's 8 nearest atoms.", "The formation energy is relative to hcp Hf, ω-Zr (lower in r²SCAN+rVV10 than its usual form) and trigonal Se.", "Coordinates of k are in the reciprocal axes of the conventional cell."], "values": {"band_gap_eV": 1.02, "band_gap_with_spin_orbit_eV": 0.98, "gap_type": "indirect", "valence_top_at": "near k = (0.12, 0, 0.02)", "conduction_bottom_at": "zone-boundary point k = (0.5, 0, 0)", "least_direct_gap_eV": 1.35, "gaps_to_the_conduction_edge_at_other_points_eV": {"zone-boundary point k = (0.5, 0, −0.5)": 1.08, "zone-boundary point k = (0, 0, 0.5)": 1.31}, "bowing_at_this_x_eV": -0.05, "end_members_gaps_in_this_structure_eV": {"HfSe3": 0.94, "ZrSe3": 1.04}, "mixing_energy_meV_per_atom": 0.0, "interaction_parameter_eV_per_shared_site": 0.001, "formation_energy_eV_per_atom": -1.218, "density_g_per_cm3": 6.22, "volume_Å3_per_atom": 23.93, "volume_above_vegards_law_percent": 0.1, "mean_nearest_neighbour_distances_Å": {"Hf–Se": 2.76, "Zr–Se": 2.78}}, "structure": {"cell": {"a": 5.427, "b": 3.75, "c": 9.491, "beta": 97.6}, "sites": [[{"Hf": 0.35, "Zr": 0.65}, "2e", 0.2143, 0.25, 0.3436], ["Se", "2e", 0.0452, 0.25, 0.8263], ["Se", "2e", 0.6132, 0.25, 0.8316], ["Se", "2e", 0.7371, 0.25, 0.4461]], "relaxed_in": "r²SCAN+rVV10", "starting_structure": "one between the relaxed HfSe3 and ZrSe3, both begun in the structure of HfSe3, which is a calculated one from the Materials Project"}, "ground_state": {"method": "r²SCAN+rVV10", "program": "dft", "energy_above_hull_meV_per_atom": 0}, "notes_on_the_results": {"notes": ["The structure is the supercell's average, in HfSe3's symmetry, and the atoms lie up to 0.04 Å from its sites. A learned potential took the relaxation's first steps, and DFT finished it."]}, "run_times": {"this_property": ["r²SCAN+rVV10 single point, 3 runs (8 atoms): from 8 s (48 k-points, spin-polarised) to 10 s (256 k-points) on 4 vCPUs (AMD EPYC), summing to 26 s.", "r²SCAN+rVV10 relaxation, 2 runs (8 atoms): 28 s (210 k-points, 5 steps) and 60 s (96 k-points, 7 steps) on 4 vCPUs.", "r²SCAN+rVV10 single point with band energies (8 atoms, 126 k-points, bands at 191 k-points): 6 s on 16 vCPUs (AMD EPYC).", "r²SCAN+rVV10 single point with band energies, 2 runs (8 atoms, 126 k-points): 13 s (bands at 24 k-points) and 13 s (bands at 19 k-points) on 4 vCPUs (AMD EPYC).", "r²SCAN+rVV10+SOC single point with band energies, 2 runs (8 atoms, 72 k-points): 7 s (bands at 14 k-points) and 21 s (with a search for the band edges over many further k-points) on 16 vCPUs.", "The learned potential PET-MAD, first guess at the structure, which DFT may not use (8 atoms): 12 s on 4 vCPUs (AMD EPYC).", "r²SCAN+rVV10 single point, 4 runs (8 atoms): from 12 s (48 k-points, spin-polarised) to 18 s (256 k-points) on 4 vCPUs (AMD EPYC), summing to 56 s.", "r²SCAN+rVV10 relaxation, 3 runs: from 9 s (8 atoms, 96 k-points, 8 steps) to 2.6 min (80 atoms, 2×2×2 k-mesh, 6 steps) on 16 vCPUs (AMD EPYC), summing to 3.0 min.", "r²SCAN+rVV10 single point with band energies, 2 runs: 9 s (8 atoms, 120 k-points, bands at 191 k-points) and 41 s (80 atoms, 1 k-point, bands at 4 k-points) on 16 vCPUs (AMD EPYC).", "r²SCAN+rVV10 single point with band energies, 5 runs (8 atoms): from 7 s (10 k-points, bands at 4 k-points) to 14 s (120 k-points, bands at 19 k-points) on 4 vCPUs (AMD EPYC), summing to 48 s.", "The learned potential PET-MAD, relaxations of the shaken end members, with the choice of their supercell (80 atoms): 63 s on 4 vCPUs (AMD EPYC).", "HSE06 single point with band energies, 4 runs (8 atoms, bands at 4 k-points): from 16 s (10 k-points) to 22 s (80 k-points) on 16 vCPUs (AMD EPYC), summing to 74 s.", "icet and the learned potential PET-MAD, search for a special quasirandom structure, and its relaxation to start DFT from (80 atoms): 40 s on 4 vCPUs (AMD EPYC).", "r²SCAN+rVV10+SOC single point with band energies, 2 runs (8 atoms, 10 k-points, bands at 4 k-points): 15 to 17 s each on 4 vCPUs (AMD EPYC).", "HSE06 single point with unfolded bands (80 atoms, 1 k-point, bands at 4 k-points): 34 min on 32 vCPUs (AMD EPYC).", "Together these used 20 vCPU-hours.", "Of these, the runs added for a random alloy's supercell (methods run: r²SCAN+rVV10, a learned potential, HSE06, r²SCAN+rVV10+SOC) used 20 vCPU-hours.", "A calculation may also rest on runs that weren't added for it.", "Its runs, timed or not, include those on its pure end members."]}}